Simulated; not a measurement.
{"formula": "KCeCdBr6", "space_group": "P-31c", "property": "magnetic ordering temperature, exchange couplings and magnons", "method": {"name": "r²SCAN+U (U = 1 eV on Ce) fit to collinear orders' energies, with a classical Monte Carlo", "program": "The DFT code and UppASD 6.0.2", "known_error": "Our tests had too few crystals with such spins to give its error."}, "notes": ["These values belong to the calculated collinear order, which may well not be the real one, and another order would have others.", "The couplings are from the energies of collinear orders, with the relaxed crystal held. 9 runs were made, in cells of up to 36 atoms. The k-meshes have 9 to 18 points.", "The remaining notes are on the crystal's structure and ground state.", "In our tests on UO₂, CeO₂ and CeF₃, the gap in r²SCAN+U was about 1 to 3 eV too narrow (against the measured gaps in Chen and Kaltsoyannis, J. Phys. Chem. C 126, 11426, 2022; Lukens et al., Chemical Science, 2023; and Itoh et al., Journal of Luminescence, 2009).", "r²SCAN+U can choose the wrong magnetic order, or give one to a crystal that really has none."], "caution": "Some of these results are doubtful; see the notes after them.", "values": {"curie_temperature_K": null}, "structure": {"cell": {"a": 7.365, "c": 14.228}, "sites": [["K", "2b", 0, 0, 0], ["Ce", "2c", "1/3", "2/3", 0.25], ["Cd", "2d", "2/3", "1/3", 0.25], ["Br", "12i", 0.014, 0.372, 0.6348]], "relaxed_in": "r²SCAN+U (U = 1 eV on Ce)", "starting_structure": "a calculated one from the Alexandria database"}, "ground_state": {"method": "r²SCAN+U", "program": "dft", "energy_above_hull_meV_per_atom": 33, "magnetic_order": "ferromagnetic", "kind_of_order_is_decided_in_this_method": false}, "notes_on_the_results": {"notes": ["The fit is too poor for any of the figures below to be given as a value. Such a misfit comes from couplings of more than two spins, from orbitals that are filled differently in different orders, or from longer couplings than could be fitted.", "They are fitted to E = −Σ J e·e over pairs of unit vectors, so a positive J favours parallel spins. There are 2 couplings, out to 8.3 Å, which take in those of longer bonds. Of the couplings, 1 is too small to tell from none, and taken as none. The fit misses the energies by 0.00 meV per spin, where those energies span 0.00 meV per spin. The spins are Ce 1.0 μB, by the orders' net moments. Spin–orbit coupling is left out, and the functional describes the f moments of Ce badly, so what follows may be far from the truth.", "No coupling reaches 0.01 meV, so its spins are as good as free, and there are no values.", "The remaining notes are on the crystal's structure and ground state.", "The magnetic order is undecided, since the lowest states are too close to rank with confidence. The spins lie 7.4 Å or more apart and hardly couple, so they would be paramagnetic at all but the lowest temperatures."]}, "run_times": {"this_property": ["r²SCAN+U single point, 2 runs (18 atoms, 18 k-points, spin-polarised): 73 s to 1.8 min each on 4 vCPUs (Intel Xeon).", "r²SCAN+U single point, 7 runs (36 atoms, spin-polarised): from 34 s (9 k-points) to 2.1 min (12 k-points) on 16 vCPUs (Intel Xeon), summing to 7.1 min.", "Together these used 2.1 vCPU-hours."]}}